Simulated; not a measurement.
{"formula": "Ca5(PO4)3F", "space_group": "P6_3/m", "property": "relaxed structure and ground state", "method": {"name": "vdW-DF3-opt2", "program": "VASP 6.6.1", "in_general": "The crystal is relaxed with density functional theory in VASP, a plane-wave PAW code, using vdW-DF3-opt2, a nonlocal van der Waals functional, with spin. DFT starts from a learned potential's guess (PET-MAD or PET-OMat) where that lies near the starting structure, and from the starting structure too where the guess goes far. A few collinear magnetic orders are tried wherever a moment survives, and the relaxation keeps the starting symmetry unless such an order lowers it. All this is at 0 K, for perfectly ordered crystals, without zero-point energy, spin–orbit coupling or a Hubbard U. VASP gives the energies, forces and stresses, and our own optimiser moves the atoms and the cell, with the stress corrected for the finite cutoff."}, "structure": {"cell": {"a": 9.356, "c": 6.855}, "sites": [["Ca", "4f", "1/3", "2/3", 0.0006], ["Ca", "6h", 0.0053, 0.2476, 0.25], ["P", "6h", 0.3985, 0.3686, 0.25], ["O", "6h", 0.1592, 0.6741, 0.25], ["O", "6h", 0.5322, 0.1228, 0.25], ["O", "12i", 0.0867, 0.3416, 0.5682], ["F", "2a", 0, 0, 0.25]], "relaxed_in": "vdW-DF3-opt2", "starting_structure": "a measured one from the Crystallography Open Database", "before_relaxation": {"space_group": "P6_3/m", "cell": {"a": 9.372, "c": 6.883}, "sites": [["Ca", "4f", "1/3", "2/3", 0.0011], ["Ca", "6h", 0.0071, 0.249, 0.25], ["P", "6h", 0.3984, 0.369, 0.25], ["O", "6h", 0.1575, 0.6731, 0.25], ["O", "6h", 0.5335, 0.1211, 0.25], ["O", "12i", 0.084, 0.3411, 0.5708], ["F", "2a", 0, 0, 0.25]]}}, "values": {"volume_Å3_per_atom": 12.37, "density_g_per_cm3": 3.22, "formation_energy_eV_per_atom": -3.189, "band_gap_eV": 5.62, "least_direct_gap_eV": 5.67, "magnetic_order": "none"}, "measured": ["Measured at an unlisted temperature: a = 9.372 Å and c = 6.883 Å (source paper unknown; COD 2104755). The relaxed volume is 0.8% smaller. In the measured cell, the relaxed fractional coordinates put every atom within 0.03 Å of its measured place."], "notes_on_the_results": {"notes": ["Relaxed Ca₅(PO₄)₃F: space group P6_3/m, 42 atoms in the primitive cell, 12.37 Å³ per atom, 3.22 g/cm³", "Neighbours: Ca1 has 9 O (3 at 2.39, 3 at 2.44 and 3 at 2.79 Å). Ca2 has 1 F at 2.29 Å and 6 O at 2.33 to 2.70 Å [distorted CaFO₆ pentagonal bipyramid]. P has 4 O (3 at 1.55 and 1 at 1.56 Å). O1 and O3 have 1 P at 1.55 Å and 3 Ca (2 at 2.33 to 2.47 and 1 at 2.70 to 2.79 Å). O2 has 1 P at 1.56 Å and 3 Ca (1 at 2.35 and 2 at 2.44 Å). F has 3 Ca at 2.29 Å. The shortest Ca–Ca distance is 3.42 Å.", "Formation energy: −3.189 eV per atom, from fcc Ca (space group Fm-3m), black P (space group Cmce; measured enthalpies start from red P or else from white P, which lies higher), O₂ molecules and F₂ molecules.", "Magnetism: no moments survive from a start with parallel spins.", "Band gap (vdW-DF3-opt2): 5.62 eV, indirect, from a point near k = (0.2, 0.09, 0) to Γ. At their nearest, the two edges' k-points lie 0.20 Å⁻¹ apart. The least direct gap is 5.67 eV, at a point near k = (0.01, 0.03, 0). Here k is in the reciprocal axes of the conventional cell."]}, "run_times": {"this_calculation": ["The learned potential PET-MAD, first guess at the structure, which DFT may not use (42 atoms): 18 s on 4 vCPUs (Intel Xeon).", "VASP, vdW-DF3-opt2 single point, 2 runs (42 atoms): 2.6 min (12 k-points, spin-polarised, light settings) and 3.2 min (80 k-points) on 32 vCPUs.", "The learned potential PET-OMat, finite-difference Hessian to precondition DFT's relaxation (42 atoms): 11 s on 4 vCPUs (Intel Xeon).", "VASP, vdW-DF3-opt2 relaxation (42 atoms, 12 k-points, 5 steps): 10 min on 32 vCPUs (AMD EPYC).", "VASP, vdW-DF3-opt2 single point with band energies, 2 runs (42 atoms, 36 k-points): 5.8 min (bands at 28 k-points) and 26 min (bands at 94 k-points) on 32 vCPUs (Intel Xeon).", "Together these used 25 vCPU-hours."]}}